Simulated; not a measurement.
{"formula": "Y2TaPd9", "space_group": "P4/mmm", "property": "orbital make-up of the electronic states", "method": {"name": "r²SCAN, with Löwdin's projections of the states", "program": "our DFT code", "known_error": "In our tests on 61 crystals, our DFT code and VASP agreed within 0.05 eV on a centre and 1 point on a share nine times in ten, but another choice of orbitals often changes a share by 10 to 60% of itself, and typically moves a centre by 0.1 eV, or by 0.3 for an early metal's d and 0.7 for a metal's p."}, "notes": ["Our DFT code projects the states on free atoms' orbitals, made orthogonal by Löwdin's method, and our own script averages over energy, so counts and shares are approximate.", "A shell's centre is the mean energy of the middle 80% of its filled states, over all its element's atoms, and its marks are the means around their 10% and 90% points. Its count includes its share of the bonds, so a formally empty shell has one too.", "Energies are from the Fermi level, and states are counted down to −12 eV, or −17 for Y 4d and Ta 5d. A shell may have gaps between its marks, so its centre is a mean and needn't be a level. Weight in a distant band can pull a mark far out, and the centre too.", "Densities of states are of both spins, and are converged to about 5%, except beside narrow peaks and in dips. Those at the Fermi level are averaged over about 0.1 eV, so beside a steep edge they take in its tail.", "The d shell of Y is wide enough to take in part of the neighbours' states, so its weight in the filled states and at the Fermi level can be too high.", "These states are calculated without spin–orbit coupling, which would split Ta 5d."], "caution": "Some of these results are doubtful; see the notes after them.", "values": {"filled_shells": {"Y 4d": {"electrons_per_atom": 2.0, "centre_eV": -2.95, "lower_mark_eV": -4.8, "upper_mark_eV": -0.7}, "Ta 5d": {"electrons_per_atom": 3.6, "centre_eV": -3.57, "lower_mark_eV": -5.5, "upper_mark_eV": -0.7}, "Pd 4d": {"electrons_per_atom": 9.3, "centre_eV": -3.13, "lower_mark_eV": -4.9, "upper_mark_eV": -1.4}}, "states_at_the_fermi_level_per_eV_per_atom": 0.13, "mean_states_per_eV_per_atom_in_ranges_from_the_fermi_level": {"−1.5 to 0 eV": 0.7, "−0.3 to 0 eV": 0.2, "0 to 0.3 eV": 0.11, "0 to 1.5 eV": 0.45}, "shares_at_the_fermi_level_percent": {"Ta 5d": 21, "Pd 4d": 18, "Y 4d": 16, "the rest": 44}, "states_at_the_fermi_level_per_eV_per_atom_of_its_element": {"Y 4d": 0.13, "Ta 5d": 0.33, "Pd 4d": 0.032}}, "structure": {"cell": {"a": 4.032, "c": 12.148}, "sites": [["Y", "2g", 0, 0, 0.3331], ["Ta", "1a", 0, 0, 0], ["Pd", "1c", 0.5, 0.5, 0], ["Pd", "2e", 0, 0.5, 0.5], ["Pd", "2h", 0.5, 0.5, 0.3254], ["Pd", "4i", 0, 0.5, 0.1523]], "relaxed_in": "r²SCAN", "starting_structure": "a calculated one from the Alexandria database"}, "ground_state": {"method": "r²SCAN", "program": "our DFT code", "energy_above_hull_meV_per_atom": 0, "magnetic_order": "none"}, "notes_on_the_results": {"notes": ["Within 1.5 eV of the Fermi level the density of states, per eV and atom and averaged over about 0.1 eV, is highest (1.22) at −0.95 eV. Within 1.5 eV of the Fermi level it is lowest (0.078) at +0.45 eV.", "The rest of the states lies in shells that aren't named, such as most elements' outer s, or in no orbital, as between the atoms. At the Fermi level it is so large that the named shells are a poor description. Most metals' empty p shells aren't projected on, so their neighbours' counts and shares take in part of that weight."]}, "run_times": {"this_property": ["Our DFT code, r²SCAN single point with density of states (12 atoms, 243 k-points, 1,536-point k-mesh for the density of states): 26 s on 16 vCPUs (AMD EPYC)."]}}